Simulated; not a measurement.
{"formula": "Ba2AmSnO6", "space_group": "Fm-3m", "property": "band gap", "method": {"name": "HSE06, without phonons or spin–orbit coupling", "program": "our DFT code", "known_error": "We have no test on such magnets, and in our tests on four magnetic dioxides of actinides HSE06 missed the measured gap by 0.3 eV on average."}, "notes": ["The least direct gap is taken within one spin.", "With americium this gap may depend on the code: in our one test, of its diiodide, VASP's was 0.4 eV narrower than our DFT code's.", "HSE06's band edges were sought on its k-mesh, at points where the ground state's bands lie at or near their edges, and where its own levels pointed to a narrower gap. So a place that symmetry doesn't fix is usually taken from those bands, and is only rough.", "Spin–orbit coupling, which is left out, splits a partly filled f shell, and may change this gap markedly.", "Coordinates of k are in the reciprocal axes of the conventional cell.", "The remaining notes are on the crystal's structure and ground state.", "Nearly all the compounds of Am from which the hull is built are copies of like elements' compounds, so a missing competing phase is likelier than usual.", "A partly filled 5f shell has several states in r²SCAN, and a calculation can end in one that is up to 0.1 eV per atom above the lowest, with another gap and another ranking of the magnetic orders. In our tests against measurement, r²SCAN bound trivalent americium too weakly, by about 0.8 eV for each Am atom, and tetravalent by 0.4. So it can make americium divalent where it really isn't.", "r²SCAN puts the filled 5f levels of americium too high and the empty ones too low, so the real gap may be much wider than r²SCAN's, as it was by 1.5 to 2 eV in our tests of three dioxides.", "r²SCAN can choose the wrong magnetic order, or give one to a crystal that really has none."], "caution": "The crystal's structure or ground state is in some doubt; see the notes after the results.", "values": {"band_gap_eV": 2.39, "gap_type": "indirect", "valence_top_at": "Γ", "conduction_bottom_at": "near k = (0.57, 0.54, 0)", "least_direct_gap_eV": 2.71, "least_direct_gap_at": "near k = (0.4, 0.4, 0)", "band_gap_with_spin_orbit_eV": null}, "structure": {"cell": {"a": 8.531}, "sites": [["Ba", "8c", 0.25, 0.25, 0.25], ["Am", "4a", 0, 0, 0], ["Sn", "4b", 0.5, 0.5, 0.5], ["O", "24e", 0.2578, 0, 0]], "relaxed_in": "r²SCAN", "starting_structure": "a guess, made by putting other elements into another crystal's structure, with its cell estimated from like compounds, by learned potentials and a fit to DFT's volumes"}, "ground_state": {"method": "r²SCAN", "program": "our DFT code", "energy_above_hull_meV_per_atom": 0, "band_gap_eV": 0.66, "band_gap_with_spin_orbit_eV": 0.64, "magnetic_order": "ferromagnetic"}, "notes_on_the_results": {"notes": ["Both edges belong to the majority spin.", "HSE06 with spin–orbit coupling isn't set up here for magnets. The change that the coupling makes in r²SCAN would leave a gap of 2.37 eV, but what it does to this partly filled shell there needn't hold in HSE06.", "The remaining notes are on the crystal's structure and ground state.", "The ground state's moments on americium are the spins alone, without the orbital moments that spin–orbit coupling brings. The real moments on americium, and their order, may be quite different, or they may vanish.", "A distortion to a lower symmetry strains the crystal by up to 0.8% and shifts atoms by up to 0.04 Å, which is averaged out in the structure that is given."]}, "run_times": {"this_property": ["Our DFT code, HSE06 single point with band energies, 2 runs (10 atoms, 75 k-points, bands at 5 k-points, spin-polarised): 96 s to 3.2 min each on 16 vCPUs.", "Our DFT code, PBEsol+U single point, 2 runs (10 atoms, 16 k-points, spin-polarised): 7 to 13 s each on 4 vCPUs (Intel Xeon).", "Our DFT code, PBEsol+U search for the lowest filling of the orbitals (10 atoms, 16 k-points, spin-polarised, light settings): 99 s on 4 vCPUs (Intel Xeon).", "Together these used 86 vCPU-minutes."]}}